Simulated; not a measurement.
{"material": "amorphous Sm₀.₉Sr₀.₁O₀.₈₈N₀.₃₈ on GaN", "family": "amorphous insulators on GaN and silicon carbide", "design": {"channel": "GaN", "host": "Sm", "guest": "Sr", "share": 0.1, "nitrogen": 0.3}, "what": "one cell of amorphous Sm₀.₉Sr₀.₁O₀.₈₈N₀.₃₈", "formula": "Sm38Sr4N16O37", "method": "Quenched from the melt with the learned potential PET-MAD, which also gave the vibrations, and relaxed with its cell in r²SCAN (our DFT code). The gap with vibrations is from one snapshot, so its difference from the gap at rest is noisy. A gap is at Γ. It passes over one filled level for every 20 anions, and up to as many empty ones that are spread over fewer than ten atoms. The optical permittivity is from r²SCAN in VASP.", "check_against_measurements": {"summary": "Barriers for holes were compared with 18 photoemission values from three groups, mostly of simple oxides on GaN. A change of insulator within one group's values was 0.63 eV off, against 1.03 eV for predicting no change, but among the metal oxides alone it was hardly better than predicting no change. Barriers for electrons failed the same check (1.6 eV off, no better than no change), and oxynitrides, the interface's own dipole and the other properties are unchecked.", "properties": {"barrier for holes": {"bar": "missed, with an error in a change of 0.63 eV, where 0.5 was allowed and predicting no change gives 1.03", "least_change_taken_as_resolved": "0.65 eV"}}, "failed": {"barrier for electrons": "an error in a change of 1.63 eV, against a bar of 0.50 and 1.60 for predicting no change"}}, "known_limit": "Against 12 measured cases on GaN and SiC, ten of this method's conduction edges were within about 0.8 eV, as often high as low. MgO's was about 3 eV too low, and that of an oxide of Al and Ti 1.5 eV too high. So a change in the barrier for electrons between insulators was no better than predicting none. Where our DFT code holds a lanthanide's 4f shell in the core, it uses pslibrary's PAW files with an added f projector. That projector was set by agreement with VASP, so a repeat in VASP isn't wholly independent.", "caveats": ["The learned potential treated Sm as Y. DFT has Sm with its 4f shell in the core, so the edges leave out any 4f levels.", "By our own rule, a cell is partly crystallised if its cations' strongest Bragg peak is over half a perfect crystal's. Glassy ones have 0.15 to 0.4 of it, and some lie between.", "The hybrid's gaps of these glasses can miss those of real films by about 2 eV either way. Silica's is 9.9 eV against a measured 8.9 (Afanas'ev and Stesmans, 2000), and MgO's barriers on GaN are 2.3 eV for holes and 0.1 for electrons, against a measured 1.2 and 2.8 (Supardan and colleagues, 2019)."], "quench_ps": 13.8, "partly_crystallised": true, "density_g_cm3": 6.713, "optical_permittivity_zz": 4.814, "gap_ev": {"r2scan": 2.052, "hse06": 2.714, "dielectric_dependent_pbe0": 3.134, "dielectric_dependent_pbe0_with_vibrations": 3.005}, "cations": {"Sm": {"anions_around": 5.421, "median_bond_angstrom": 2.371}, "Sr": {"anions_around": 5.0, "median_bond_angstrom": 2.569}}, "largest_force_left_ev_angstrom": 0.051, "structure_from_learned_potential": {"lattice_angstrom": [[11.628, 0.0, 0.0], [0.0, 11.628, 0.0], [0.0, 0.0, 11.628]], "sites_fractional": [["O", 0.1423, 0.2536, 0.5998], ["Sm", 0.7796, 0.1911, 0.6663], ["Sm", 0.5382, 0.734, 0.2315], ["Sr", 0.8684, 0.5406, 0.617], ["Sm", 0.2636, 0.4035, 0.5669], ["Sm", 0.5578, 0.8388, 0.951], ["N", 0.6532, 0.7036, 0.0467], ["O", 0.0788, 0.3885, 0.9606], ["Sm", 0.339, 0.703, 0.5289], ["O", 0.9418, 0.2003, 0.2696], ["Sm", 0.2982, 0.7608, 0.0531], ["Sm", 0.2454, 0.2447, 0.2683], ["Sm", 0.0326, 0.0325, 0.2222], ["N", 0.4122, 0.723, 0.8793], ["O", 0.6834, 0.6176, 0.3035], ["Sm", 0.3126, 0.8609, 0.7691], ["O", 0.6887, 0.6297, 0.5517], ["Sm", 0.0775, 0.0416, 0.837], ["Sm", 0.0339, 0.8342, 0.0132], ["O", 0.1529, 0.6696, 0.9596], ["O", 0.5588, 0.3643, 0.3719], ["N", 0.4336, 0.5341, 0.6068], ["N", 0.8841, 0.0715, 0.7771], ["Sr", 0.5711, 0.0196, 0.1876], ["Sm", 0.824, 0.8928, 0.7174], ["N", 0.9108, 0.9001, 0.3113], ["Sm", 0.3104, 0.5356, 0.2525], ["Sm", 0.2602, 0.5889, 0.814], ["Sm", 0.2929, 0.9802, 0.3658], ["N", 0.6545, 0.5394, 0.8237], ["O", 0.1934, 0.4087, 0.3878], ["Sm", 0.075, 0.7902, 0.6025], ["O", 0.1599, 0.4653, 0.7097], ["Sm", 0.5251, 0.1215, 0.8679], ["Sm", 0.9858, 0.2708, 0.0955], ["O", 0.6644, 0.1536, 0.3058], ["Sm", 0.272, 0.3005, 0.9792], ["N", 0.9672, 0.6611, 0.4426], ["N", 0.163, 0.184, 0.1118], ["Sm", 0.0563, 0.5459, 0.0603], ["O", 0.6353, 0.0125, 0.976], ["O", 0.4279, 0.6336, 0.3681], ["O", 0.404, 0.0247, 0.7682], ["O", 0.6697, 0.8098, 0.7921], ["Sm", 0.5078, 0.1869, 0.4396], ["Sm", 0.7663, 0.5729, 0.1438], ["O", 0.4367, 0.8852, 0.1011], ["O", 0.9202, 0.7322, 0.7108], ["N", 0.4061, 0.6287, 0.1268], ["Sr", 0.7745, 0.3231, 0.3135], ["Sr", 0.5188, 0.2943, 0.1581], ["Sm", 0.021, 0.2224, 0.4567], ["O", 0.1978, 0.916, 0.9271], ["Sm", 0.7846, 0.7539, 0.4153], ["Sm", 0.5572, 0.932, 0.5342], ["O", 0.9294, 0.4494, 0.1844], ["O", 0.1996, 0.8133, 0.444], ["O", 0.9116, 0.6561, 0.0381], ["O", 0.8734, 0.3553, 0.7406], ["N", 0.393, 0.0376, 0.5089], ["O", 0.1483, 0.1035, 0.3702], ["O", 0.3833, 0.4418, 0.879], ["O", 0.9888, 0.0265, 0.0312], ["Sm", 0.7445, 0.3702, 0.8906], ["Sm", 0.8195, 0.0533, 0.9562], ["O", 0.8794, 0.135, 0.5157], ["Sm", 0.57, 0.6682, 0.7019], ["Sm", 0.2881, 0.1181, 0.6456], ["Sm", 0.4972, 0.3914, 0.7347], ["N", 0.2213, 0.7133, 0.6773], ["Sm", 0.7886, 0.6925, 0.894], ["O", 0.4554, 0.8035, 0.6257], ["O", 0.917, 0.3872, 0.459], ["O", 0.6575, 0.4386, 0.071], ["Sm", 0.5173, 0.5604, 0.9823], ["O", 0.8759, 0.8633, 0.9121], ["O", 0.1337, 0.6042, 0.2248], ["Sm", 0.069, 0.7758, 0.3141], ["O", 0.6422, 0.1071, 0.5482], ["O", 0.1529, 0.9621, 0.6832], ["N", 0.4122, 0.1766, 0.0034], ["Sm", 0.0201, 0.5009, 0.356], ["N", 0.6054, 0.8763, 0.3517], ["N", 0.1615, 0.8837, 0.1723], ["Sm", 0.7801, 0.0288, 0.3997], ["N", 0.6319, 0.2618, 0.7895], ["N", 0.3896, 0.1233, 0.2668], ["Sm", 0.2955, 0.04, 0.075], ["O", 0.1801, 0.1936, 0.8301], ["O", 0.3971, 0.2769, 0.6086], ["Sm", 0.0583, 0.3265, 0.7677], ["O", 0.7591, 0.8925, 0.5431], ["O", 0.831, 0.2376, 0.0037], ["Sm", 0.5635, 0.5318, 0.447], ["O", 0.3273, 0.3791, 0.155]]}, "structure_after_r2scan": {"lattice_angstrom": [[11.596, -0.075, 0.171], [-0.075, 12.187, -0.355], [0.171, -0.355, 12.057]], "sites_fractional": [["O", 0.1456, 0.256, 0.5994], ["Sm", 0.7838, 0.1875, 0.6703], ["Sm", 0.5366, 0.7387, 0.2403], ["Sr", 0.8674, 0.5361, 0.6194], ["Sm", 0.2676, 0.4059, 0.5623], ["Sm", 0.5593, 0.8346, 0.962], ["N", 0.6521, 0.7, 0.0487], ["O", 0.0795, 0.3833, 0.962], ["Sm", 0.3412, 0.701, 0.5246], ["O", 0.9628, 0.2162, 0.2692], ["Sm", 0.2944, 0.7624, 0.0598], ["Sm", 0.247, 0.245, 0.2637], ["Sm", 0.0253, 0.0281, 0.2295], ["N", 0.4096, 0.7259, 0.8797], ["O", 0.6838, 0.629, 0.3063], ["Sm", 0.3137, 0.8629, 0.7701], ["O", 0.6944, 0.6233, 0.553], ["Sm", 0.077, 0.045, 0.8437], ["Sm", 0.0352, 0.8362, 0.0105], ["O", 0.1478, 0.6723, 0.9585], ["O", 0.5706, 0.3597, 0.3619], ["N", 0.4342, 0.5352, 0.6034], ["N", 0.8779, 0.0711, 0.7844], ["Sr", 0.5745, 0.0149, 0.1957], ["Sm", 0.8193, 0.8879, 0.7244], ["N", 0.9105, 0.8943, 0.3234], ["Sm", 0.3118, 0.5324, 0.2482], ["Sm", 0.2581, 0.5953, 0.8096], ["Sm", 0.3009, 0.9813, 0.3523], ["N", 0.6557, 0.5364, 0.8184], ["O", 0.1915, 0.4118, 0.3876], ["Sm", 0.074, 0.7905, 0.6018], ["O", 0.1571, 0.4676, 0.7059], ["Sm", 0.5336, 0.1141, 0.8584], ["Sm", 0.9882, 0.2644, 0.0928], ["O", 0.6755, 0.1434, 0.3109], ["Sm", 0.2773, 0.3008, 0.9757], ["N", 0.9683, 0.662, 0.4462], ["N", 0.1741, 0.1867, 0.1026], ["Sm", 0.0562, 0.5443, 0.0597], ["O", 0.6256, 0.0131, 0.9838], ["O", 0.4335, 0.6245, 0.3644], ["O", 0.4168, 0.021, 0.7419], ["O", 0.669, 0.8037, 0.8016], ["Sm", 0.5129, 0.1883, 0.4364], ["Sm", 0.7613, 0.5709, 0.1433], ["O", 0.4344, 0.8865, 0.1129], ["O", 0.9144, 0.7286, 0.7103], ["N", 0.3993, 0.6347, 0.1278], ["Sr", 0.781, 0.3099, 0.316], ["Sr", 0.5274, 0.2867, 0.1478], ["Sm", 0.0244, 0.2313, 0.4551], ["O", 0.1966, 0.9231, 0.9287], ["Sm", 0.788, 0.7474, 0.4295], ["Sm", 0.5393, 0.9448, 0.5504], ["O", 0.925, 0.4513, 0.1832], ["O", 0.2058, 0.8132, 0.4417], ["O", 0.9082, 0.6479, 0.034], ["O", 0.8763, 0.352, 0.7389], ["N", 0.3879, 0.0483, 0.4982], ["O", 0.1519, 0.1036, 0.362], ["O", 0.3787, 0.4459, 0.8706], ["O", 0.9833, 0.0389, 0.042], ["Sm", 0.7464, 0.3715, 0.8932], ["Sm", 0.8132, 0.0565, 0.9638], ["O", 0.882, 0.137, 0.5104], ["Sm", 0.5683, 0.6654, 0.704], ["Sm", 0.2859, 0.1216, 0.6426], ["Sm", 0.5015, 0.3913, 0.731], ["N", 0.2179, 0.7147, 0.6755], ["Sm", 0.7925, 0.6875, 0.8926], ["O", 0.4549, 0.7992, 0.6286], ["O", 0.9101, 0.3905, 0.4604], ["O", 0.6446, 0.4429, 0.0648], ["Sm", 0.5122, 0.5572, 0.9829], ["O", 0.8755, 0.866, 0.9156], ["O", 0.1326, 0.6017, 0.224], ["Sm", 0.0723, 0.7742, 0.3139], ["O", 0.6392, 0.1128, 0.5533], ["O", 0.1517, 0.9583, 0.6903], ["N", 0.4153, 0.1755, 0.9892], ["Sm", 0.0158, 0.5, 0.354], ["N", 0.5814, 0.889, 0.361], ["N", 0.1507, 0.884, 0.1716], ["Sm", 0.7711, 0.0175, 0.4111], ["N", 0.6304, 0.2652, 0.7938], ["N", 0.3948, 0.1252, 0.2542], ["Sm", 0.3025, 0.0442, 0.068], ["O", 0.1828, 0.1932, 0.8241], ["O", 0.4005, 0.2795, 0.6015], ["Sm", 0.0638, 0.3278, 0.7683], ["O", 0.7475, 0.8932, 0.554], ["O", 0.8169, 0.2403, 0.0133], ["Sm", 0.5688, 0.5279, 0.4414], ["O", 0.3426, 0.3755, 0.151]]}, "run_times": ["r²SCAN and HSE06 on the channel's crystal in our DFT code (4 atoms): 11 s on 16 vCPUs (Intel Xeon).", "melt, quench and vibrations of the glass with PET-MAD, 6 runs (95 atoms): 736 to 1,253 s each on 4 vCPUs (AMD EPYC, Intel Xeon).", "r²SCAN relaxation of the glass in our DFT code, 6 runs (95 atoms): 220 to 1,102 s each on 16 vCPUs (Intel Xeon).", "levels of the glass in our DFT code, once with HSE06 and twice with dielectric-dependent PBE0, 6 runs (95 atoms): 333 to 635 s each on 16 vCPUs (Intel Xeon).", "melt and quench of the insulator on the channel with PET-MAD, 10 runs (282 atoms): 790 to 1,438 s each on 16 vCPUs (AMD EPYC, Intel Xeon).", "r²SCAN relaxation of the stack in our DFT code, 10 runs (372 atoms): 877 to 1,433 s each on 16 vCPUs (Intel Xeon)."]}